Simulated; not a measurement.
{"formula": "Mg4AuIn2", "space_group": "I4/mmm", "property": "plasma frequency and Fermi velocity", "method": {"name": "r²SCAN", "program": "The DFT code and BoltzTraP2 26.3.1", "known_error": "In our tests on 28 metals, its plasma frequencies missed the measured ones by 13% in the median and were mostly too high, most of all in the magnets Fe and FeSn, at 1.7 and 2.6 times the measured."}, "notes": ["BoltzTraP2 interpolated the bands from 338 irreducible k-points. The sums over the Fermi surface are at 300 K, without spin–orbit coupling. The plasma frequency is Drude's, unscreened. All electrons are taken to have one mean free path λ, which isn't calculated. Correlations that make electrons heavier are left out."], "values": {"plasma_frequency_eV": 6.76, "rms_fermi_velocity_1e5_m_per_s": 11.4, "resistivity_times_mean_free_path_1e-16_ohm_m2": 13.0, "lowest_plasma_frequency_eV": 5.36, "highest_plasma_frequency_eV": 7.35, "resistivity_times_mean_free_path_along_best_axis_1e-16_ohm_m2": 11.1, "resistivity_times_mean_free_path_along_worst_axis_1e-16_ohm_m2": 19.5}, "structure": {"cell": {"a": 4.58, "c": 14.794}, "sites": [["Mg", "8g", 0, 0.5, 0.1034], ["Au", "2a", 0, 0, 0], ["In", "4e", 0, 0, 0.2524]], "relaxed_in": "r²SCAN", "starting_structure": "a calculated one from the Alexandria database"}, "ground_state": {"method": "r²SCAN", "program": "dft", "energy_above_hull_meV_per_atom": 9, "magnetic_order": "none"}, "notes_on_the_results": {"notes": ["The plasma frequency is 7.35 eV in the ab plane and 5.36 along c, with a root mean square of 6.76. On their own k-mesh, these sums have 0.30 states per eV and atom at the Fermi level.", "The resistivity times λ is 11.1 × 10⁻¹⁶ Ω m² in the ab plane and 19.5 along c, with a harmonic mean of 13.0."]}, "run_times": {"this_property": ["r²SCAN single point with band energies, 2 runs (7 atoms, 288 k-points): 13 s (bands at 60 k-points) and 16 s (bands at 153 k-points) on 4 vCPUs (AMD EPYC).", "r²SCAN single point with band energies, 3 runs (7 atoms, 288 k-points): from 9 s (bands at 338 k-points) to 11 s (bands at 320 k-points) on 16 vCPUs (AMD EPYC), summing to 30 s.", "BoltzTraP2, band interpolation and Boltzmann transport, 3 runs (7 atoms, 5 bands): from 8 s (338 irreducible k-points) to 14 s (60 irreducible k-points) on 4 vCPUs (AMD EPYC), summing to 34 s.", "Together these used 12 vCPU-minutes."]}}